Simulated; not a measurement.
{"formula": "Ca(N3)2", "space_group": "Fddd", "property": "band gap", "method": {"name": "HSE06, without phonons or spin–orbit coupling, but for the values that name the coupling", "program": "dft"}, "notes": ["The remaining notes are on the crystal's structure and ground state.", "r²SCAN makes azides too stable beside N₂. So an azide can seem stable though the real one would release energy by giving off N₂."], "caution": "The crystal's structure or ground state is in some doubt; see the notes after the results.", "structure": {"origin_choice": 2, "cell": {"a": 5.91, "b": 11.049, "c": 11.279}, "sites": [["Ca", "8a", 0.125, 0.125, 0.125], ["N", "16g", 0.125, 0.125, 0.4995], ["N", "32h", 0.0262, 0.3067, 0.9985]], "relaxed_in": "r²SCAN", "starting_structure": "a calculated one from the Materials Project"}, "values": {"band_gap_eV": 4.76, "gap_type": "direct", "valence_top_at": "Γ", "conduction_bottom_at": "Γ", "least_direct_gap_eV": 4.76, "band_gap_with_spin_orbit_eV": 4.76}, "ground_state": {"method": "r²SCAN", "program": "dft", "energy_above_hull_meV_per_atom": 86, "band_gap_eV": 3.9, "magnetic_order": "none"}, "notes_on_the_results": {"notes": ["Spin–orbit coupling doesn't change the gap in r²SCAN on this structure, and so is taken not to change HSE06's.", "The remaining notes are on the crystal's structure and ground state.", "Learned potentials relaxed some other structures of this formula and put them higher, and DFT didn't calculate them, so one may still be lower."], "on_the_method": {"known_error": "In our tests on crystals other than halides to which it gave 4 to 6 eV, HSE06 missed 14 measured band gaps by 0.4 eV on average, nearly always too narrow, and 28 edges of absorption by as much, either way."}}, "run_times": {"this_property": ["HSE06 single point with band energies (14 atoms, 45 k-points, bands at 4 k-points): 42 s on 16 vCPUs (AMD EPYC).", "r²SCAN+SOC single point with band energies (14 atoms, 45 k-points, with a search for the band edges): 35 s on 16 vCPUs (AMD EPYC).", "Together these used 21 vCPU-minutes.", "Of these, the runs added for a study of the band edges with spin–orbit coupling used 9.3 vCPU-minutes."]}}